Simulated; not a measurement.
{"formula": "VMoGe4", "space_group": "C2/m", "property": "relaxed structure and formation energy", "method": {"name": "r²SCAN", "program": "dft", "known_error": "On magnetic metals in our tests, it missed measured formation enthalpies by 0.08 eV per atom and volumes by 2% on average. Its competing phases and elements may have used any of our builds. Put on one zero, their energies agreed within 0.13 meV per atom in nine of ten, but about one magnetic run in fifty ended in another state."}, "notes": ["A learned potential took the relaxation's first steps, and DFT finished it. No distortion of lower symmetry was looked for, except any that an order of spins or orbitals brings, so the crystal may be unstable against one.", "The hull is built from a list of measured and predicted phases of these elements, in the same method. Most of those were relaxed by a learned potential and then loosely by DFT, which in a few left the potential's cell as it was.", "In our tests the cohesive energies of 22 transition metals missed by 0.4 eV per atom on average, and a compound carries its elements' errors in proportion.", "The states at the Fermi level are averaged over about 0.1 eV.", "A label such as Ge1 counts that element's sites, in the structure's order.", "The formation energy is relative to bcc V, bcc Mo and diamond Ge.", "Our list of phases has no other structure of this formula, so none was compared.", "r²SCAN can give a metal moments that are too large, or that the real one lacks, and can choose the wrong order."], "structure": {"cell": {"a": 8.832, "b": 3.304, "c": 6.566, "beta": 111.83}, "sites": [["V", "2a", 0, 0, 0], ["Mo", "2c", 0, 0, 0.5], ["Ge", "4i", 0.3389, 0, 0.1665], ["Ge", "4i", 0.3387, 0, 0.6725]], "relaxed_in": "r²SCAN", "before_relaxation": {"source": "a calculated one from the Alexandria database", "space_group": "C2/m", "cell": {"a": 8.912, "b": 3.315, "c": 6.613, "beta": 111.76}, "sites": [["V", "2a", 0, 0, 0], ["Mo", "2c", 0, 0, 0.5], ["Ge", "4i", 0.3387, 0, 0.1657], ["Ge", "4i", 0.3386, 0, 0.673]]}}, "values": {"formation_energy_eV_per_atom": -0.093, "energy_above_hull_meV_per_atom": 92, "cohesive_energy_eV_per_atom": 4.4, "band_gap_eV": 0.0, "states_at_fermi_level_per_eV_per_atom": 0.24, "unenhanced_sommerfeld_coefficient_mJ_per_K2_per_mol_of_atoms": 0.56, "density_g_per_cm3": 8.17, "volume_Å3_per_atom": 14.82, "magnetic_order": "antiferromagnetic", "kind_of_order_is_decided_in_this_method": true, "net_moment_μB_per_formula_unit": 0.0, "dimensions_of_bonding": 3, "is_polar": false, "nearest_neighbours_Å": {"Ge–Ge": 2.64, "V–Ge": 2.67, "Mo–Ge": 2.69}, "neighbours": {"V": "10 Ge (8 at 2.67 and 2 at 2.78 Å), 2 Mo at 3.28 Å and 2 V at 3.30 Å", "Mo": "10 Ge (8 at 2.69 and 2 at 2.78 Å), 2 V at 3.28 Å and 2 Mo at 3.30 Å", "Ge1": "5 Ge (1 at 2.64, 2 at 2.72 and 2 at 2.75 Å), 3 V (2 at 2.67 and 1 at 2.78 Å) and 2 Mo at 2.69 Å", "Ge2": "5 Ge (1 at 2.64, 2 at 2.75 and 2 at 2.77 Å), 2 V at 2.67 Å and 3 Mo (2 at 2.69 and 1 at 2.78 Å)"}, "lowest_mixture_of_other_formulas": [{"formula": "MoGe2", "space_group": "Pnma", "share_of_atoms": 0.5, "formation_energy_eV_per_atom": -0.144, "structure_is_from": "the Materials Project"}, {"formula": "V5Ge3", "space_group": "I4/mcm", "share_of_atoms": 0.267, "formation_energy_eV_per_atom": -0.422, "structure_is_from": "the Materials Project"}, {"formula": "Ge", "share_of_atoms": 0.233}], "energy_above_that_mixture_meV_per_atom": 92}, "notes_on_the_results": {"notes": ["Its electrons could fill whole bands, but these overlap the next by at least 1.54 eV."]}, "run_times": {"relaxation_and_ground_state": ["The learned potential PET-OMat, first guess at the structure, which DFT may not use (6 atoms): 7 s on 4 vCPUs (AMD EPYC).", "r²SCAN single point, 8 runs (6 atoms): from 13 s (108 k-points, spin-polarised) to 37 s (480 k-points, spin-polarised, light settings) on 4 vCPUs (Intel Xeon), summing to 3.2 min.", "r²SCAN single point, 6 runs (spin-polarised): from 17 s (12 atoms, 242 k-points, light settings) to 53 s (24 atoms, 120 k-points, light settings) on 16 vCPUs (Intel Xeon), summing to 3.2 min.", "r²SCAN relaxation, 2 runs (spin-polarised): 21 s (6 atoms, 480 k-points, 5 steps) and 26 s (12 atoms, 225 k-points, 4 steps) on 16 vCPUs (Intel Xeon).", "r²SCAN single point, 4 runs (spin-polarised, light settings): from 49 s (12 atoms, 225 k-points) to 4.3 min (24 atoms, 120 k-points) on 16 vCPUs (Intel Xeon), summing to 9.5 min.", "r²SCAN single point with band energies (12 atoms, 480 k-points, bands at 314 k-points, spin-polarised): 61 s on 16 vCPUs (Intel Xeon).", "Together these used 4.1 vCPU-hours."]}}